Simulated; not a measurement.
{"material": "amorphous Al₆₀Ti₂₀Sr₁₃Hf₇ oxide", "family": "amorphous high-κ oxides", "design": {"base": "Al", "second": "Sr", "second_percent": 13, "third": "Hf", "third_percent": 7, "fourth": "Ti", "fourth_percent": 20, "nitrogen": 0}, "nominal_atomic_percent": {"Al": 23.35, "Hf": 2.72, "O": 61.09, "Sr": 5.06, "Ti": 7.78}, "method": "One cell of this glass, which learned potentials quenched from the melt and DFT then relaxed. One cell's values scatter about the glass's. Springs kept the hot anions from pairing. So fast a quench leaves more disorder than a real glass has, and the composition may really crystallise or unmix. VASP then calculated the cells in r²SCAN+rVV10 at one k-point, without spin. A cell counts as relaxed if no force is over 0.15 eV/Å. A learned potential proposes how the ions follow a strain or a field, and directions in which it slides are pinned. That can leave one cell's modulus a fifth too high. The moduli are Voigt's averages, an upper bound. Neighbours are counted within 1.32 times the cation's usual distance to its three nearest anions, and their means are over the cations. The mean bond length averages each kind of bond's median. The formation energy is from the elements' crystals and molecules, whose runs had their own cutoff and k-meshes, with no correction. The electrons' responses are plain r²SCAN's. The spectrum is of independent electrons on a finer mesh, with the empty bands raised by HSE06's shift. Tauc's line is fitted where α is 30,000 to 200,000 per cm, and no gap is given where it ends well below the cells' lowest transitions. The index is at 633 nm, from ε∞ in a finite field, with that spectrum's dispersion.", "check_against_measurements": {"summary": "Against measurements on dense films and bulk glasses of oxides and oxynitrides, this method's mean error, and its root-mean-square error in a change, were: density 1% low and 5% (45 cases); Young's modulus 18% low and 21% (29 cases); index 1% high and 3% (34 cases); dielectric constant κ 3% low and 37% (76 cases); Tauc gap 13% low and 23% (31 cases, and 1 with no value). Over amorphous materials of all sorts, they were 1% high and 2% for 50 bond lengths, and 1% high and 13% for 53 coordination numbers. No formation energy or thermal conductivity was compared.", "properties": {"density": {"bar": "met", "least_change_taken_as_resolved": "12%"}, "Young's modulus": {"bar": "missed, with an error in a change of 21% (23% among films), against a bar of 11% and 64% for predicting no change", "least_change_taken_as_resolved": "26%"}, "refractive index": {"bar": "missed, with an error in a change of 4.1% among films, against a bar of 3.5% and 19% for predicting no change", "least_change_taken_as_resolved": "7%"}, "dielectric constant κ": {"bar": "missed, with an error in a change of 37% (45% among films), against a bar of 15% and 90% for predicting no change", "least_change_taken_as_resolved": "57%"}, "Tauc gap": {"bar": "missed, with an error in a change of 23%, against a bar of 9% and 39% for predicting no change", "least_change_taken_as_resolved": "26%"}, "mean bond length": {"bar": "missed, with an error in a change of 2.7% among films, against a bar of 2% and 22% for predicting no change", "least_change_taken_as_resolved": "4%"}, "mean coordination number": {"bar": "missed, with an error in a change of 13% (15% among films), against a bar of 10% and 69% for predicting no change", "least_change_taken_as_resolved": "17%"}}}, "atoms_in_the_cell": {"Al": 24, "Hf": 2, "O": 61, "Sr": 5, "Ti": 8}, "density_g_per_cm3": 3.785, "youngs_modulus_gpa": 113.96, "mean_coordination": 5.077, "mean_bond_length_angstrom": 2.01, "formation_energy_ev_per_atom": -3.301, "static_dielectric_constant": 11.561, "refractive_index": 1.815, "tauc_gap_ev": 4.625, "bulk_modulus_gpa": 85.273, "shear_modulus_gpa": 44.611, "electronic_dielectric_constant": 3.207, "hse06_gap_between_levels_at_gamma_ev": 4.574, "failures": [], "structure_from_the_learned_potential": {"cubic_cell_side_angstrom": 10.713, "positions_angstrom": {"Al": [[10.434, 8.22, 4.154], [8.999, 6.844, 1.704], [9.818, 2.887, 4.877], [10.302, 5.875, 6.222], [9.659, 2.193, 10.096], [4.085, 9.015, 5.594], [5.862, 3.486, 6.195], [3.768, 2.4, 7.189], [4.096, 2.426, 10.017], [1.484, 10.578, 5.041], [0.742, 1.477, 7.468], [7.047, 6.549, 9.435], [1.375, 0.417, 10.287], [8.467, 1.896, 7.526], [1.776, 3.518, 0.125], [5.375, 7.441, 3.567], [4.381, 1.318, 4.246], [6.569, 10.279, 4.072], [2.059, 2.672, 3.368], [7.137, 3.626, 9.092], [6.18, 5.733, 1.376], [2.371, 9.515, 8.0], [1.617, 6.533, 8.327], [1.632, 4.09, 6.151]], "Hf": [[6.841, 7.605, 6.607], [10.084, 5.535, 9.928]], "O": [[2.34, 3.875, 4.606], [2.041, 2.616, 7.078], [4.803, 10.335, 4.677], [0.264, 6.678, 4.779], [0.904, 9.545, 3.773], [9.287, 2.453, 1.226], [1.283, 8.262, 8.497], [4.879, 6.39, 2.318], [10.088, 2.204, 8.215], [2.58, 9.723, 6.235], [7.989, 2.156, 9.474], [7.581, 6.034, 2.654], [3.898, 2.572, 2.884], [8.31, 0.017, 3.927], [3.166, 3.995, 9.877], [5.471, 6.227, 10.313], [1.329, 6.045, 10.094], [5.999, 1.171, 3.288], [8.749, 1.853, 5.755], [9.801, 5.291, 1.357], [4.793, 2.077, 5.782], [5.503, 3.64, 9.595], [6.296, 6.731, 4.843], [2.556, 0.989, 4.122], [0.118, 3.625, 10.198], [8.07, 5.056, 9.584], [3.452, 6.588, 8.688], [0.215, 2.334, 3.567], [7.124, 3.138, 7.372], [6.147, 5.881, 7.933], [10.577, 4.059, 5.976], [5.548, 8.976, 0.09], [5.088, 1.523, 0.488], [1.15, 7.388, 2.104], [3.13, 7.771, 0.52], [8.258, 0.127, 7.562], [7.139, 9.399, 5.623], [3.803, 9.396, 8.974], [4.428, 4.073, 7.159], [1.767, 5.658, 6.817], [6.194, 8.932, 2.897], [9.808, 8.987, 5.695], [9.058, 4.05, 3.736], [9.304, 8.201, 2.754], [9.976, 7.459, 0.055], [6.462, 4.089, 4.722], [4.256, 1.49, 8.538], [1.471, 3.696, 1.888], [0.299, 0.679, 5.997], [8.505, 6.096, 5.888], [6.223, 3.979, 1.492], [3.804, 7.956, 4.217], [7.568, 7.968, 8.525], [10.38, 0.653, 10.409], [10.357, 6.178, 8.033], [5.031, 8.288, 6.82], [2.367, 1.795, 0.019], [7.975, 10.047, 0.483], [7.502, 7.092, 0.558], [1.485, 0.249, 8.512], [1.382, 9.678, 0.556]], "Sr": [[6.16, 0.033, 9.193], [9.65, 9.218, 8.903], [2.455, 5.999, 3.523], [9.848, 10.688, 2.061], [3.057, 9.5, 2.355]], "Ti": [[4.23, 7.884, 9.92], [4.603, 5.123, 8.764], [10.119, 3.639, 2.194], [1.181, 7.752, 0.446], [5.516, 2.427, 1.979], [8.789, 10.464, 5.696], [6.962, 8.838, 1.145], [7.653, 5.353, 4.37]]}}, "structure_relaxed_by_dft": {"cubic_cell_side_angstrom": 10.711, "positions_angstrom": {"Al": [[10.434, 8.209, 4.18], [8.997, 6.849, 1.702], [9.803, 2.882, 4.874], [10.309, 5.863, 6.226], [9.654, 2.194, 10.095], [4.11, 9.03, 5.622], [5.859, 3.503, 6.193], [3.766, 2.399, 7.177], [4.101, 2.428, 10.018], [1.489, 10.576, 5.039], [0.732, 1.473, 7.464], [7.043, 6.549, 9.425], [1.38, 0.417, 10.289], [8.456, 1.898, 7.531], [1.77, 3.526, 0.127], [5.387, 7.456, 3.568], [4.388, 1.319, 4.235], [6.583, 10.29, 4.074], [2.052, 2.664, 3.363], [7.136, 3.622, 9.096], [6.179, 5.749, 1.37], [2.345, 9.519, 7.991], [1.602, 6.524, 8.322], [1.627, 4.076, 6.148]], "Hf": [[6.874, 7.616, 6.609], [10.074, 5.538, 9.936]], "O": [[2.33, 3.863, 4.603], [2.034, 2.605, 7.072], [4.823, 10.347, 4.697], [0.265, 6.659, 4.774], [0.902, 9.528, 3.787], [9.275, 2.457, 1.225], [1.27, 8.254, 8.483], [4.881, 6.422, 2.307], [10.079, 2.197, 8.216], [2.586, 9.73, 6.235], [7.983, 2.149, 9.472], [7.579, 6.042, 2.651], [3.895, 2.571, 2.872], [8.331, 0.016, 3.932], [3.171, 4.009, 9.892], [5.466, 6.221, 10.302], [1.325, 6.042, 10.09], [6.013, 1.176, 3.283], [8.732, 1.855, 5.76], [9.791, 5.289, 1.364], [4.791, 2.096, 5.769], [5.498, 3.629, 9.578], [6.311, 6.751, 4.847], [2.557, 0.986, 4.116], [0.11, 3.629, 10.196], [8.066, 5.053, 9.586], [3.439, 6.579, 8.671], [0.206, 2.321, 3.572], [7.119, 3.144, 7.371], [6.143, 5.889, 7.925], [10.572, 4.046, 5.973], [5.556, 8.969, 0.046], [5.089, 1.529, 0.497], [1.207, 7.381, 2.104], [3.143, 7.779, 0.487], [8.256, 0.122, 7.565], [7.145, 9.414, 5.619], [3.769, 9.413, 8.976], [4.417, 4.081, 7.153], [1.752, 5.644, 6.817], [6.2, 8.944, 2.894], [9.793, 8.956, 5.716], [9.051, 4.052, 3.736], [9.324, 8.18, 2.777], [9.977, 7.454, 0.083], [6.448, 4.11, 4.711], [4.251, 1.496, 8.532], [1.453, 3.678, 1.888], [0.286, 0.661, 5.997], [8.512, 6.089, 5.895], [6.207, 3.995, 1.475], [3.829, 7.967, 4.247], [7.592, 7.966, 8.529], [10.386, 0.66, 10.424], [10.351, 6.161, 8.036], [5.067, 8.321, 6.86], [2.367, 1.802, 0.01], [7.993, 10.023, 0.47], [7.493, 7.092, 0.552], [1.46, 0.245, 8.512], [1.384, 9.669, 0.55]], "Sr": [[6.141, 0.001, 9.127], [9.646, 9.241, 8.949], [2.479, 6.0, 3.564], [9.859, 10.678, 2.062], [3.043, 9.455, 2.357]], "Ti": [[4.225, 7.887, 9.871], [4.596, 5.115, 8.769], [10.112, 3.64, 2.193], [1.195, 7.738, 0.442], [5.52, 2.435, 1.984], [8.809, 10.466, 5.702], [6.945, 8.837, 1.128], [7.657, 5.364, 4.372]]}}, "run_times": ["melt and quench on the learned potential PET-MAD-S 1.6 (with VASP's single points, to correct its pressure), 6 runs (100 to 105 atoms): 5,752 to 9,079 s each on 4 vCPUs (AMD EPYC).", "r²SCAN+rVV10 relaxation in VASP, 6 runs (100 to 105 atoms): 389 to 7,884 s each on 16 vCPUs (AMD EPYC, Intel Xeon).", "r²SCAN response to a field in VASP, 4 runs (100 to 103 atoms): 958 to 1,653 s each on 16 vCPUs (AMD EPYC, Intel Xeon).", "r²SCAN+rVV10 force constants in VASP, 4 runs (100 to 103 atoms): 720 to 1,220 s each on 16 vCPUs (AMD EPYC, Intel Xeon).", "r²SCAN+rVV10 elastic constants in VASP, 5 runs (100 to 105 atoms): 732 to 1,157 s each on 16 vCPUs (AMD EPYC, Intel Xeon).", "HSE06 levels in VASP, 4 runs (100 to 103 atoms): 178 to 269 s each on 16 vCPUs (AMD EPYC, Intel Xeon).", "r²SCAN optical spectrum in VASP, 4 runs (100 to 103 atoms): 573 to 994 s each on 16 vCPUs (AMD EPYC).", "r²SCAN+rVV10 elastic constants in VASP, with no result: 1,267 s on 16 vCPUs (AMD EPYC)."]}